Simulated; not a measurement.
{"formula": "La2Pt6Ge", "space_group": "C2/m", "property": "optical response and colour of a metal", "method": {"name": "r²SCAN", "program": "dft", "known_error": "In our tests on 21 metals, its reflectance near 633 nm missed the measured one by 4 percentage points in the median, but by 19 to 28 in copper, TiN and AuAl₂, and in an earlier test by 38 in VN."}, "notes": ["The spectrum is that of independent particles, without local fields or spin–orbit coupling. The free electrons' damping isn't calculated, but taken as 0.1 eV. The transitions between bands are smeared by 0.1 eV, and their lifetimes, which would smooth peaks and dips, are left out.", "A reflectance is a flat surface's at normal incidence, and the colour is that of its mirror reflection in daylight. They and ε are means over polarisations. The film is free-standing and has that mean ε, and the sunlight is AM1.5G. The sphere is far smaller than the wavelength, and a value for a range is a mean over photon energy.", "r²SCAN misplaces the f levels of La, so the transitions from or to them are unreliable.", "The lowest plasmon is taken as the first energy at which ε₁ rises through zero with an ε₂ under 2, or under 5 if that zero is sharp. The strongest peak of energy loss can lie far higher. Over 8 eV ε₁ often grazes zero, so the plasmon can be many eV wide, and another zero could have counted. Its energy hasn't been tested against measurement."], "values": {"unscreened_plasma_energy_of_free_electrons_eV": 3.44, "least_unscreened_plasma_energy_over_polarisations_eV": 3.12, "polarisation_of_plasmon_and_onset": "in the direction in which the crystal conducts best", "lowest_plasmon_eV": 12.52, "interband_onset_eV": null, "reflectance_percent": {"450 nm": 50, "550 nm": 53, "633 nm": 58, "650 nm": 58}, "permittivity_at_633_nm": {"ε1": -1.6, "ε2": 24}, "interband_ε2": {"0.5 eV": 41, "0.75 eV": 31, "1 eV": 31, "1.25 eV": 33, "1.5 eV": 31, "2 eV": 23, "3 eV": 13, "5 eV": 8.9}, "plasmonic_quality_−ε1/ε2_at_633_nm": 0.07, "colour_CIELAB": {"L*": 78, "a*": 2, "b*": 5, "C*": 5}, "sunlight_absorbed_by_an_opaque_piece_percent": 44, "daylight_through_a_10_nm_film_percent": 23, "width_of_hyperbolic_range_eV": 0.0, "absorption_of_a_small_sphere_in_water_um2_per_um3": {"400 to 700 nm": 15, "700 to 1350 nm": 4.1}, "mean_interband_ε2_from_800_to_2500_nm": 32}, "structure": {"cell": {"a": 9.861, "b": 5.704, "c": 6.31, "beta": 103.96}, "sites": [["La", "4i", 0.3603, 0, 0.156], ["Pt", "4i", 0.1192, 0, 0.6922], ["Pt", "8j", 0.138, 0.2542, 0.313], ["Ge", "2a", 0, 0, 0]], "relaxed_in": "r²SCAN", "starting_structure": "a calculated one from the Alexandria database"}, "ground_state": {"method": "r²SCAN", "program": "dft", "energy_above_hull_meV_per_atom": 33, "magnetic_order": "none"}, "notes_on_the_results": {"notes": ["The free electrons' plasma energy is 3.44 eV (3.8 at 48° from a, 3.4 along b and 3.1 at 34° from c). The plasmon is given for light polarised in the direction in which the crystal conducts best. That polarisation's ε₁ first rises through zero at 0.81 eV, but with an ε₂ of 38 that is too damped to count as a plasmon. The lowest zero that is sharp, or has little loss, is the plasmon at 12.52 eV.", "For light polarised in the direction in which the crystal conducts best, the ε₂ of the transitions between bands is already over 1 at 0.3 eV, the lowest energy that is looked at, so no onset is given. A clear window, in which it stays under 1 just above the plasmon, is looked for only where the plasmon lies under 5 eV.", "At 633 nm, by axis, ε is −5.8 + 22i at 5° from a, 0.35 + 21i nearly perpendicular to the ab plane and 0.57 + 29i along b. Depending on the polarisation, the reflectance runs from 54 to 61%, a contrast of 6 points by the unrounded values.", "The absorption of a small sphere of it in water has no strong, clear peak between 0.5 and 5 eV, but rises to 53 μm² per μm³ by 5 eV. The sphere's plasmon needs ε₁ near −3.5 and a small ε₂.", "From 1.31 eV to 4.76 eV, ε₁ is negative for one polarisation and positive for another, and that is the widest of several such stretches. But to count as hyperbolic it has to be larger in size than ε₂ in both, and no such range is 0.05 eV wide. Within that stretch it comes nearest at 1.78 eV, where ε is −4.7 + 28i at 4° from a and 5.4 + 32i along b."]}, "run_times": {"this_property": ["r²SCAN single point with independent-particle optics (9 atoms, 384 k-points, 178 bands, k·p interpolation between the k-points): 5.7 min on 4 vCPUs (AMD EPYC)."]}}